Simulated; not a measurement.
{"formula": "Mg3Pd12Zn", "space_group": "P4/mmm", "property": "relaxed structure and formation energy", "method": {"name": "r²SCAN", "program": "dft", "known_error": "On alloys and other crystals with few anions or none in our tests, it missed measured formation enthalpies by 0.05 eV per atom and volumes by 1.5% on average. Its competing phases and elements may have used any of our builds. Put on one zero, their energies agreed within 0.13 meV per atom in nine of ten, but about one magnetic run in fifty ended in another state."}, "notes": ["A learned potential took the relaxation's first steps, and DFT finished it. No distortion of lower symmetry was looked for, except any that an order of spins or orbitals brings, so the crystal may be unstable against one.", "The hull is built from a list of measured and predicted phases of these elements, in the same method. Most of those were relaxed by a learned potential and then loosely by DFT, which in a few left the potential's cell as it was.", "In our tests the cohesive energies of 22 transition metals missed by 0.4 eV per atom on average, and a compound carries its elements' errors in proportion.", "The states at the Fermi level are averaged over about 0.1 eV.", "A label such as Mg1 counts that element's sites, in the structure's order.", "The formation energy is relative to hcp Mg, fcc Pd (ferromagnetic in r²SCAN, unlike the real metal; the moments lower that metal by about 10 meV per Pd atom) and hcp Zn.", "Our list of phases has no other structure of this formula, so none was compared."], "values": {"formation_energy_eV_per_atom": -0.425, "energy_above_hull_meV_per_atom": 22, "cohesive_energy_eV_per_atom": 3.91, "band_gap_eV": 0.0, "states_at_fermi_level_per_eV_per_atom": 0.95, "unenhanced_sommerfeld_coefficient_mJ_per_K2_per_mol_of_atoms": 2.23, "density_g_per_cm3": 9.78, "volume_Å3_per_atom": 15.02, "magnetic_order": "none", "dimensions_of_bonding": 3, "is_polar": false, "nearest_neighbours_Å": {"Pd–Pd": 2.73, "Pd–Zn": 2.73, "Mg–Pd": 2.77}, "neighbours": {"Mg1 and Mg2": "12 Pd at 2.77 to 2.79 Å [cuboctahedron]", "Pd1, Pd3 and Pd4": "4 Mg at 2.77 to 2.79 Å and 8 Pd at 2.77 to 2.79 Å [cuboctahedron]", "Pd2": "8 Pd at 2.73 Å and 4 Zn at 2.77 Å [cuboctahedron]", "Pd5": "8 Pd (2 at 2.73, 4 at 2.77 and 2 at 2.79 Å), 2 Zn at 2.73 Å and 2 Mg at 2.78 Å [cuboctahedron]", "Zn": "12 Pd (8 at 2.73 and 4 at 2.77 Å) [cuboctahedron]"}, "shortest_distances_of_other_pairs_Å": {"Mg–Zn": 3.87, "Mg–Mg": 3.92, "Zn–Zn": 3.92}, "lowest_mixture_of_other_formulas": [{"formula": "MgPd3", "space_group": "I4/mmm", "share_of_atoms": 0.625, "formation_energy_eV_per_atom": -0.471, "structure_is_from": "the Materials Project"}, {"formula": "MgPd5", "space_group": "Cmmm", "share_of_atoms": 0.188, "formation_energy_eV_per_atom": -0.334, "structure_is_from": "Alexandria"}, {"formula": "Pd2Zn", "space_group": "Pnma", "share_of_atoms": 0.188, "formation_energy_eV_per_atom": -0.48, "structure_is_from": "the Materials Project"}], "energy_above_that_mixture_meV_per_atom": 22}, "structure": {"cell": {"a": 3.917, "c": 15.667}, "sites": [["Mg", "1a", 0, 0, 0], ["Mg", "2g", 0, 0, 0.2527], ["Pd", "1c", 0.5, 0.5, 0], ["Pd", "1d", 0.5, 0.5, 0.5], ["Pd", "2h", 0.5, 0.5, 0.252], ["Pd", "4i", 0, 0.5, 0.1262], ["Pd", "4i", 0, 0.5, 0.3788], ["Zn", "1b", 0, 0, 0.5]], "relaxed_in": "r²SCAN", "before_relaxation": {"source": "a calculated one from the Alexandria database", "space_group": "P4/mmm", "cell": {"a": 3.958, "c": 15.798}, "sites": [["Mg", "1a", 0, 0, 0], ["Mg", "2g", 0, 0, 0.2523], ["Pd", "1c", 0.5, 0.5, 0], ["Pd", "1d", 0.5, 0.5, 0.5], ["Pd", "2h", 0.5, 0.5, 0.2516], ["Pd", "4i", 0, 0.5, 0.126], ["Pd", "4i", 0, 0.5, 0.3782], ["Zn", "1b", 0, 0, 0.5]]}}, "notes_on_the_results": {"notes": ["No lower state came from starting with parallel or opposed spins. The first, coarse run had moments, which died in the relaxation."]}, "run_times": {"relaxation_and_ground_state": ["The learned potential PET-MAD, first guess at the structure, which DFT may not use (16 atoms): 11 s on 4 vCPUs (Intel Xeon).", "r²SCAN single point, 2 runs (16 atoms): 20 s (32 k-points, spin-polarised) and 22 s (243 k-points, light settings) on 4 vCPUs (Intel Xeon).", "r²SCAN single point, 13 runs (16 atoms): from 7 s (243 k-points, spin-polarised, light settings) to 22 s (864 k-points) on 16 vCPUs, summing to 2.5 min.", "r²SCAN relaxation, 3 runs (16 atoms): from 15 s (196 k-points, spin-polarised, 5 steps) to 31 s (864 k-points, 7 steps) on 16 vCPUs (AMD EPYC), summing to 64 s.", "r²SCAN single point with band energies (16 atoms, 196 k-points, bands at 111 k-points): 17 s on 16 vCPUs (Intel Xeon).", "Together these used 66 vCPU-minutes."]}}